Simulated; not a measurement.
{"formula": "La4ScAg", "space_group": "P4/mmm", "property": "relaxed structure and formation energy", "method": {"name": "r²SCAN", "program": "dft", "known_error": "On alloys and other crystals with few anions or none in our tests, it missed measured formation enthalpies by 0.05 eV per atom and volumes by 1.5% on average. Its competing phases and elements may have used any of our builds. Put on one zero, their energies agreed within 0.13 meV per atom in nine of ten, but about one magnetic run in fifty ended in another state."}, "notes": ["A learned potential took the relaxation's first steps, and DFT finished it. No distortion of lower symmetry was looked for, except any that an order of spins or orbitals brings, so the crystal may be unstable against one.", "The hull is built from a list of measured and predicted phases of these elements, in the same method. Most of those were relaxed by a learned potential and then loosely by DFT, which in a few left the potential's cell as it was.", "In our tests the cohesive energies of 22 transition metals missed by 0.4 eV per atom on average, and a compound carries its elements' errors in proportion.", "The states at the Fermi level are averaged over about 0.1 eV.", "A label such as La1 counts that element's sites, in the structure's order.", "The formation energy is relative to double hcp La, hcp Sc (ferromagnetic in r²SCAN, unlike the real metal; the moments lower that metal by about 40 meV per Sc atom) and fcc Ag.", "Our list of phases has no other structure of this formula, so none was compared.", "r²SCAN can give a metal moments that are too large, or that the real one lacks, and can choose the wrong order."], "values": {"formation_energy_eV_per_atom": -0.055, "energy_above_hull_meV_per_atom": 39, "cohesive_energy_eV_per_atom": 3.83, "band_gap_eV": 0.0, "states_at_fermi_level_per_eV_per_atom": 0.93, "unenhanced_sommerfeld_coefficient_mJ_per_K2_per_mol_of_atoms": 2.2, "density_g_per_cm3": 6.0, "volume_Å3_per_atom": 32.65, "magnetic_order": "ferrimagnetic", "kind_of_order_is_decided_in_this_method": true, "net_moment_μB_per_formula_unit": 0.31, "dimensions_of_bonding": 3, "is_polar": false, "nearest_neighbours_Å": {"La–Ag": 3.29, "La–Sc": 3.55}, "neighbours": {"La1": "4 Ag at 3.29 Å and 9 La (4 at 3.75, 4 at 3.76 and 1 at 3.88 Å)", "La2": "4 Sc at 3.55 Å and 8 La (4 at 3.75 and 4 at 3.76 Å) [cuboctahedron]", "Sc": "8 La at 3.55 Å and 4 Sc at 3.76 Å [cuboctahedron]", "Ag": "8 La at 3.29 Å and 4 Ag at 3.76 Å"}, "energy_above_that_mixture_meV_per_atom": 39}, "structure": {"cell": {"a": 3.758, "c": 13.872}, "sites": [["La", "2g", 0, 0, 0.3602], ["La", "2h", 0.5, 0.5, 0.1692], ["Sc", "1a", 0, 0, 0], ["Ag", "1d", 0.5, 0.5, 0.5]], "relaxed_in": "r²SCAN", "before_relaxation": {"source": "a calculated one from the Alexandria database", "space_group": "P4/mmm", "cell": {"a": 3.768, "c": 13.311}, "sites": [["La", "2g", 0, 0, 0.3537], ["La", "2h", 0.5, 0.5, 0.1642], ["Sc", "1a", 0, 0, 0], ["Ag", "1d", 0.5, 0.5, 0.5]]}}, "run_times": {"relaxation_and_ground_state": ["The learned potential PET-MAD, first guess at the structure, which DFT may not use (6 atoms): 15 s on 4 vCPUs (AMD EPYC).", "r²SCAN single point, 8 runs: from 8 s (6 atoms, 196 k-points, light settings) to 45 s (12 atoms, 98 k-points, spin-polarised, light settings) on 4 vCPUs (AMD EPYC), summing to 3.0 min.", "r²SCAN single point, 4 runs (spin-polarised): from 31 s (12 atoms, 128 k-points, light settings) to 45 s (24 atoms, 98 k-points, light settings) on 16 vCPUs (AMD EPYC), summing to 2.5 min.", "r²SCAN relaxation, 2 runs (spin-polarised): 24 s (6 atoms, 196 k-points, 9 steps) and 28 s (12 atoms, 98 k-points, 4 steps) on 16 vCPUs (AMD EPYC).", "r²SCAN single point, 2 runs (12 atoms, 100 k-points, spin-polarised, light settings): 48 to 49 s each on 4 vCPUs (AMD EPYC).", "r²SCAN single point with band energies (6 atoms, 484 k-points, bands at 130 k-points, spin-polarised): 20 s on 16 vCPUs (AMD EPYC).", "Together these used 78 vCPU-minutes."]}}